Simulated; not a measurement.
{"formula": "KNaGdNbO5", "space_group": "P4/nmm", "property": "surface energy and band edges", "of": {"face": "(1 0 0)", "termination": "2 O, with KNaGdNbO at 1.31 Å beneath it as cut"}, "method": {"name": "r²SCAN on a slab, with HSE06 for the band edges that are marked so", "program": "dft", "known_error": "Magnets with a gap are untested, and on ten faces of other crystals ionisation energies were on average 0.8 eV too low in r²SCAN and 0.4 eV off in HSE06, and up to 1.7 and 1.1 too low."}, "notes": ["The slab was started in the crystal's magnetic order, and no other was tried at the face.", "The band edges are the crystal's own, and leave out the face's states in the gap.", "The moments are sizes, for each element's outermost atoms, however deep those lie. Each is within a sphere whose radius is about 0.4 of its atom's shortest bond, so a change in that bond at the face changes the value by that alone.", "The cut breaks 12.9 K–O (2.84 to 3.39 Å), 8.6 Gd–O (2.43 Å) and 8.6 Na–O (2.27 Å) bonds per nm², for the two new faces together.", "The slab's atoms weren't shaken in DFT, so any distortion that orders the orbitals at the face may have been missed. In our tests with a U on six faces whose ions have a choice of orbitals, shaking lowered two surface energies, by 12 and 23%.", "The slab is bare and stoichiometric. A learned potential (PET-OMat, with Tb for Gd) chose its cut and starting positions, from which r²SCAN relaxed it, with its middle held. A reconstruction may have been missed.", "The remaining notes are on the crystal's structure and ground state.", "In a wide-gap oxide of Ti, V, Nb, Ta, Mo or W, the gap in r²SCAN is typically 0 to 15% below the measured edge of absorption, by our tests.", "r²SCAN can choose the wrong magnetic order, or give one to a crystal that really has none."], "caution": "Some of these results are doubtful; see the notes after them.", "structure": {"origin_choice": 2, "cell": {"a": 5.659, "c": 8.219}, "sites": [["K", "2a", 0.75, 0.25, 0], ["Na", "2c", 0.25, 0.25, 0.2415], ["Gd", "2b", 0.75, 0.25, 0.5], ["Nb", "2c", 0.25, 0.25, 0.74], ["O", "2c", 0.25, 0.25, 0.9643], ["O", "8j", 0.0179, 0.0179, 0.6675]], "relaxed_in": "r²SCAN", "starting_structure": "a calculated one from the Materials Project", "slab": {"atoms": 54, "thickness_A": 17.0, "surface_cell": {"a": 5.66, "b": 8.22, "gamma": 90.0}}}, "values": {"surface_energy_J_per_m2": 0.83, "ionisation_energy_eV": 3.86, "electron_affinity_eV": 0.26, "ionisation_energy_hse06_eV": 4.7, "electron_affinity_hse06_eV": -0.03, "gap_at_face_eV": 3.07, "empty_surface_states_below_conduction_bottom_eV": 0.53, "tensile_surface_stress_averaged_over_directions_N_per_m": -0.2, "outer_atoms_move_out_from_slab_middle_A": {"O": -0.13}, "moment_within_spheres_of_topmost_atoms_μB": {"Gd": 6.83}, "their_moment_within_spheres_in_the_crystal_μB": {"Gd": 6.9}}, "ground_state": {"method": "r²SCAN", "program": "dft", "energy_above_hull_meV_per_atom": 0, "magnetic_order": "ferromagnetic", "kind_of_order_is_decided_in_this_method": false}, "notes_on_the_results": {"notes": ["Relaxing moves K atoms by up to 2.2 Å, so the values are of a face that has rearranged, and may no longer end as it was cut.", "The lowest of the face's empty states lies only 0.79 eV under the vacuum level, and so may reach well outside the face.", "The surface stress isn't converged with thickness: a thinner slab gives 0.0 N/m.", "The remaining notes are on the crystal's structure and ground state.", "The magnetic order is undecided, since the lowest states are too close to rank with confidence.", "The gap depends on the order: in r²SCAN and on the same k-points, another state, with opposed spins and no net moment, has a gap that is 0.31 eV wider."]}, "run_times": {"this_property": ["The learned potential PET-OMat, first guess at the structure, which DFT may not use (18 atoms): 9 s on 4 vCPUs (Intel Xeon).", "The learned potential PET-OMat, screening and relaxations of candidate slabs, 4 runs: from 1.8 min (at most 96 atoms, 1 face) to 6.9 min (at most 96 atoms, 12 faces) on 16 vCPUs, summing to 15 min.", "r²SCAN relaxation in a fixed cell (54 atoms, 6 k-points, spin-polarised, cell with vacuum, 7 steps): 6 s on one H100 GPU.", "r²SCAN relaxation in a fixed cell, 5 runs (spin-polarised, cell with vacuum): from 23 s (36 atoms, 9 k-points, 5 steps) to 1.9 min (90 atoms, 6 k-points, 6 steps) on 16 vCPUs (AMD EPYC), summing to 4.4 min.", "r²SCAN single point (54 atoms, 12 k-points, spin-polarised, cell with vacuum): 4 s on one H100 GPU.", "r²SCAN single point, 3 runs (18 atoms, spin-polarised): from 17 s (48 k-points) to 45 s (72 k-points) on 4 vCPUs, summing to 89 s.", "r²SCAN single point, 8 runs (spin-polarised, cell with vacuum): from 18 s (36 atoms, 9 k-points) to 76 s (90 atoms, 12 k-points) on 16 vCPUs (AMD EPYC), summing to 4.8 min.", "r²SCAN single point with band energies, 3 runs (spin-polarised, cell with vacuum): from 79 s (54 atoms, 12 k-points, bands at 22 k-points) to 3.6 min (90 atoms, 12 k-points, bands at 18 k-points) on 16 vCPUs (AMD EPYC), summing to 6.4 min.", "r²SCAN single point with band energies (18 atoms, 32 k-points, bands at 1 k-point, spin-polarised): 15 s on 4 vCPUs (AMD EPYC).", "HSE06 single point (18 atoms, 32 k-points, spin-polarised): 30 s on 16 vCPUs (AMD EPYC).", "HSE06 single point, 3 runs (spin-polarised, cell with vacuum): from 2.0 min (36 atoms, 9 k-points) to 3.5 min (54 atoms, 6 k-points) on 16 vCPUs (AMD EPYC), summing to 7.7 min.", "Together these used 10 vCPU-hours and 10 s of an H100.", "These runs were for 3 cuts of its faces together."]}}